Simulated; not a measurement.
{"series": "Selective deposition: a layer of SiMe₂(NMe₂)₂ [bis(dimethylamino)dimethylsilane] on each surface", "what_changes": "the surface", "about": "These values are gathered from the members' own records, and the series may have further members that aren't given here. A pair of members is compared in the methods that have both. The methods disagree on it if two put it in opposite orders, each by more than any stated margin, and it's otherwise too close to tell if one is within that margin. Signs are counted likewise. A percentage is null where the mean size is within the margin. Agreement between methods doesn't show that they're right.", "quantities": [{"quantity": "the energy of adding the first molecule, in eV", "methods_and_checks": [{"for": ["Cu₂O(100) with 5.6 bridging OH per nm² (a model of copper's native oxide)", "amorphous Al₂O₃ with 7.2 OH per nm²", "amorphous HfO₂ with 6.7 OH per nm²", "amorphous MoO₃ with 4.1 OH per nm² (a model of molybdenum's native oxide)", "amorphous SiO₂ with 4.1 OH per nm²", "amorphous TiO₂ with 4.1 OH per nm²", "amorphous WO₃ with 4.1 OH per nm² (a model of tungsten's native oxide)", "hydroxylated monoclinic ZrO₂(-111), with 4.5 bridging OH per nm²", "methylated amorphous SiO₂ (a model of SiOCH), with 2.8 Si–CH₃ and 1.4 OH per nm²", "wurtzite CoO(0001) with 5.7 bridging OH per nm² (a model of cobalt's native oxide)", "β-Si₃N₄(0001) with 6.0 OH and 6.0 NH per nm²"], "about": "Plane-wave PAW DFT on slabs in the DFT code, with no zero-point terms. Learned potentials proposed the packings, r²SCAN+rVV10 relaxed them, and any other method is a single point on those. Each energy is that of its own equation, and the full layer is by our own criterion. A lower packing may exist. This method's transition states missed our check against measurements: r²SCAN+rVV10 put 18 of 19, mostly of small molecules on silicon and metals, lower against the gas than experiments do, and was off by 0.38 eV on average (76% of their mean size, or 3.7 decades in a rate at 250 °C), and rev-vdW-DF2 by 0.30 eV (59%). A second check judged r²SCAN+rVV10's mean errors by pass marks that we fixed beforehand. Its measurements are mostly of small molecules, and its desorptions mostly of weakly bound ones, near 200 K. The 55 free-energy barriers to desorption from metals were 22% off, mostly too high, which passes, but is no better than guessing one value for all (rev-vdW-DF2 was 30% off, mostly too low, and misses). Without Au and Ag r²SCAN+rVV10's error is 32%, which would miss. The 31 on bare oxides and graphite were 18% off, which passes (rev-vdW-DF2 was 29% off, and misses). The 20 prefactors of desorption were 1.5 decades off, mostly too high, which only just passes, but is no better than guessing one value for all. The 16 free-energy barriers to a first reaction on metals were 26% off, mostly too low, which misses (rev-vdW-DF2 was 26% off, mostly too low, and misses). The 14 free-energy barriers to a layer's decomposition on metals were 51% off, mostly too high, which misses, and is no better than guessing one value for all (rev-vdW-DF2 was 50% off, and misses). The worst was four times too high, in a perfect layer that left its fragments no free site, and 3 more layers gave no value. The 10 chances that a precursor reacts at a collision were 4.2 decades off, too high in 8, which misses, and is no better than guessing one value for all (rev-vdW-DF2 was 4.0 decades off, too high in 8, and misses). About half of those references are our estimates from the dose that saturates a face, whereas the calculation is for its best site. The 12 chances that H₂ or CH₄ reacts at a collision with a metal were 1.6 decades off, too high in 12, which passes (rev-vdW-DF2 was 1.0 decades off, too high in 10, and passes). The 43 full layers' densities were 27% off, which misses. On metals the outcome was right for 42 of 43 molecules that react on heating, and 18 of 27 that leave whole, which misses. Another 5 of its slowest cases hadn't ended. No rate was checked for a precursor of Mo, Ru or Hf, on a native oxide, or for any precursor on a layer. These are calculated steps on ideal slabs, and no forecast of whether or where a film grows, even where the methods agree. A rule that we built on such steps called 22 of 50 published cases of selective deposition rightly (44%), where always saying “no selectivity” gets 25."}, {"for": ["TiN(111), with a full layer of O in the places of the next N, and H on one O in three", "a disordered RuO₂ layer on Ru(0001), with 3.8 OH per nm² (a model of ruthenium's native oxide)", "bare C54-TiSi₂(001)", "bare Cu(111)", "bare Mo(110)", "bare Pt(111)", "bare Ru(0001)", "bare TiN(100)", "bare W(110)", "bare cubic TaN(100), distorted"], "about": "Plane-wave PAW DFT on slabs in the DFT code, with no zero-point terms. Learned potentials proposed the packings, r²SCAN+rVV10 relaxed them, and any other method is a single point on those. Each energy is that of its own equation, and the full layer is by our own criterion. A lower packing may exist. This method's transition states missed our check against measurements: r²SCAN+rVV10 put 18 of 19, mostly of small molecules on silicon and metals, lower against the gas than experiments do, and was off by 0.38 eV on average (76% of their mean size, or 3.7 decades in a rate at 250 °C), and rev-vdW-DF2 by 0.30 eV (59%). A second check judged r²SCAN+rVV10's mean errors by pass marks that we fixed beforehand. Its measurements are mostly of small molecules, and its desorptions mostly of weakly bound ones, near 200 K. The 55 free-energy barriers to desorption from metals were 22% off, mostly too high, which passes, but is no better than guessing one value for all (rev-vdW-DF2 was 30% off, mostly too low, and misses). Without Au and Ag r²SCAN+rVV10's error is 32%, which would miss. The 31 on bare oxides and graphite were 18% off, which passes (rev-vdW-DF2 was 29% off, and misses). The 20 prefactors of desorption were 1.5 decades off, mostly too high, which only just passes, but is no better than guessing one value for all. The 16 free-energy barriers to a first reaction on metals were 26% off, mostly too low, which misses (rev-vdW-DF2 was 26% off, mostly too low, and misses). The 14 free-energy barriers to a layer's decomposition on metals were 51% off, mostly too high, which misses, and is no better than guessing one value for all (rev-vdW-DF2 was 50% off, and misses). The worst was four times too high, in a perfect layer that left its fragments no free site, and 3 more layers gave no value. The 10 chances that a precursor reacts at a collision were 4.2 decades off, too high in 8, which misses, and is no better than guessing one value for all (rev-vdW-DF2 was 4.0 decades off, too high in 8, and misses). About half of those references are our estimates from the dose that saturates a face, whereas the calculation is for its best site. The 12 chances that H₂ or CH₄ reacts at a collision with a metal were 1.6 decades off, too high in 12, which passes (rev-vdW-DF2 was 1.0 decades off, too high in 10, and passes). The 43 full layers' densities were 27% off, which misses. On metals the outcome was right for 42 of 43 molecules that react on heating, and 18 of 27 that leave whole, which misses. Another 5 of its slowest cases hadn't ended. No rate was checked for a precursor of Mo, Ru or Hf, on a native oxide, or for any precursor on a layer. The agreement is also counted without RPBE, for lack of a dispersion term. These are calculated steps on ideal slabs, and no forecast of whether or where a film grows, even where the methods agree. A rule that we built on such steps called 22 of 50 published cases of selective deposition rightly (44%), where always saying “no selectivity” gets 25."}, {"for": ["bare Co(0001)"], "about": "Plane-wave PAW DFT on slabs in the DFT code, with no zero-point terms. Learned potentials proposed the packings, r²SCAN+rVV10 relaxed them, and any other method is a single point on those. Each energy is that of its own equation, and the full layer is by our own criterion. A lower packing may exist. This method's transition states missed our check against measurements: r²SCAN+rVV10 put 18 of 19, mostly of small molecules on silicon and metals, lower against the gas than experiments do, and was off by 0.38 eV on average (76% of their mean size, or 3.7 decades in a rate at 250 °C), and rev-vdW-DF2 by 0.30 eV (59%). A second check judged r²SCAN+rVV10's mean errors by pass marks that we fixed beforehand. Its measurements are mostly of small molecules, and its desorptions mostly of weakly bound ones, near 200 K. The 55 free-energy barriers to desorption from metals were 22% off, mostly too high, which passes, but is no better than guessing one value for all (rev-vdW-DF2 was 30% off, mostly too low, and misses). Without Au and Ag r²SCAN+rVV10's error is 32%, which would miss. The 31 on bare oxides and graphite were 18% off, which passes (rev-vdW-DF2 was 29% off, and misses). The 20 prefactors of desorption were 1.5 decades off, mostly too high, which only just passes, but is no better than guessing one value for all. The 16 free-energy barriers to a first reaction on metals were 26% off, mostly too low, which misses (rev-vdW-DF2 was 26% off, mostly too low, and misses). The 14 free-energy barriers to a layer's decomposition on metals were 51% off, mostly too high, which misses, and is no better than guessing one value for all (rev-vdW-DF2 was 50% off, and misses). The worst was four times too high, in a perfect layer that left its fragments no free site, and 3 more layers gave no value. The 10 chances that a precursor reacts at a collision were 4.2 decades off, too high in 8, which misses, and is no better than guessing one value for all (rev-vdW-DF2 was 4.0 decades off, too high in 8, and misses). About half of those references are our estimates from the dose that saturates a face, whereas the calculation is for its best site. The 12 chances that H₂ or CH₄ reacts at a collision with a metal were 1.6 decades off, too high in 12, which passes (rev-vdW-DF2 was 1.0 decades off, too high in 10, and passes). The 43 full layers' densities were 27% off, which misses. On metals the outcome was right for 42 of 43 molecules that react on heating, and 18 of 27 that leave whole, which misses. Another 5 of its slowest cases hadn't ended. No rate was checked for a precursor of Mo, Ru or Hf, on a native oxide, or for any precursor on a layer. These are calculated steps on ideal slabs, and no forecast of whether or where a film grows, even where the methods agree. A rule that we built on such steps called 22 of 50 published cases of selective deposition rightly (44%), where always saying “no selectivity” gets 25."}], "members": [{"member": "Cu₂O(100) with 5.6 bridging OH per nm² (a model of copper's native oxide)", "note": "SiMe₂(NMe₂)₂ + H* → SiC₄H₁₂N* + C₂H₇N, up to 1.4 per nm².", "r²SCAN+rVV10": -1.23, "rev-vdW-DF2": -1.04, "optB88-vdW": -1.22, "HSE06-D3(BJ)": -1.37}, {"member": "TiN(111), with a full layer of O in the places of the next N, and H on one O in three", "note": "SiMe₂(NMe₂)₂ + H* → SiC₄H₁₂N* + C₂H₇N, up to 1.8 per nm². Its own record lists a doubt. Our oxidised TiN ends in a closed, ordered layer, in which each O is bonded to three Ti, with no terminal OH or open Ti. In r²SCAN+rVV10 at 250 °C, eight inhibitors reacted 3 to 26 decades more slowly on it than on our amorphous TiO₂, so a real, disordered oxide on TiN may be far more reactive.", "r²SCAN+rVV10": -1.94, "rev-vdW-DF2": -1.75, "optB88-vdW": -2.06, "RPBE": -0.98}, {"member": "a disordered RuO₂ layer on Ru(0001), with 3.8 OH per nm² (a model of ruthenium's native oxide)", "note": "SiMe₂(NMe₂)₂ + H* → SiC₄H₁₂N* + C₂H₇N, up to 1.9 per nm². Its own record lists a doubt.", "r²SCAN+rVV10": -1.59, "rev-vdW-DF2": -1.2, "optB88-vdW": -1.38, "RPBE": -0.22}, {"member": "amorphous Al₂O₃ with 7.2 OH per nm²", "note": "SiMe₂(NMe₂)₂ + H* → SiC₄H₁₂N* + C₂H₇N, up to 1.8 per nm².", "r²SCAN+rVV10": -1.49, "rev-vdW-DF2": -1.36, "optB88-vdW": -1.55, "HSE06-D3(BJ)": -1.55, "ωB97M-V": -1.46}, {"member": "amorphous HfO₂ with 6.7 OH per nm²", "note": "SiMe₂(NMe₂)₂ + H* → SiC₄H₁₂N* + C₂H₇N, up to 1.7 per nm².", "r²SCAN+rVV10": -1.39, "rev-vdW-DF2": -1.26, "optB88-vdW": -1.4, "HSE06-D3(BJ)": -1.47, "ωB97M-V": -1.35}, {"member": "amorphous MoO₃ with 4.1 OH per nm² (a model of molybdenum's native oxide)", "note": "SiMe₂(NMe₂)₂ + H* → SiC₄H₁₂N* + C₂H₇N, up to 2.0 per nm². Its own record lists a doubt.", "r²SCAN+rVV10": -1.38, "rev-vdW-DF2": -1.3, "optB88-vdW": -1.52, "HSE06-D3(BJ)": -1.3}, {"member": "amorphous SiO₂ with 4.1 OH per nm²", "note": "SiMe₂(NMe₂)₂ + H* → SiC₄H₁₂N* + C₂H₇N, up to 2.1 per nm².", "r²SCAN+rVV10": -1.47, "rev-vdW-DF2": -1.4, "optB88-vdW": -1.56, "HSE06-D3(BJ)": -1.49, "ωB97M-V": -1.41}, {"member": "amorphous TiO₂ with 4.1 OH per nm²", "note": "SiMe₂(NMe₂)₂ + H* → SiC₄H₁₂N* + C₂H₇N, up to 2.0 per nm².", "r²SCAN+rVV10": -1.43, "rev-vdW-DF2": -1.34, "optB88-vdW": -1.54, "HSE06-D3(BJ)": -1.59, "ωB97M-V": -1.41}, {"member": "amorphous WO₃ with 4.1 OH per nm² (a model of tungsten's native oxide)", "note": "SiMe₂(NMe₂)₂ + 2 H* → SiC₄H₁₃N* + C₂H₇N, up to 2.0 per nm². Its own record lists a doubt.", "r²SCAN+rVV10": -1.74, "rev-vdW-DF2": -1.69, "optB88-vdW": -1.92, "HSE06-D3(BJ)": -1.88, "ωB97M-V": -1.75}, {"member": "bare C54-TiSi₂(001)", "note": "SiMe₂(NMe₂)₂ → SiC₄H₁₂N* + C₂H₆N*, up to 1.3 per nm².", "r²SCAN+rVV10": -2.14, "rev-vdW-DF2": -2.14, "optB88-vdW": -2.21, "RPBE": -0.32}, {"member": "bare Co(0001)", "note": "SiMe₂(NMe₂)₂ → SiC₆H₁₇N₂* + ½ H₂ (scission of one of its C–H bonds), up to 0.7 per nm². Its own record lists a doubt.", "r²SCAN+rVV10": -1.2, "rev-vdW-DF2": -0.86, "optB88-vdW": -0.88, "RPBE": 1.48}, {"member": "bare Cu(111)", "note": "SiMe₂(NMe₂)₂ → SiC₆H₁₇N₂* + ½ H₂ (scission of one of its C–H bonds), up to 2.0 per nm². Its own record lists a doubt.", "r²SCAN+rVV10": -0.42, "rev-vdW-DF2": 0.03, "optB88-vdW": -0.05, "RPBE": 2.12}, {"member": "bare Mo(110)", "note": "SiMe₂(NMe₂)₂ → SiC₆H₁₇N₂* + ½ H₂ (scission of one of its C–H bonds), up to 2.0 per nm². Its own record lists a doubt.", "r²SCAN+rVV10": -2.08, "rev-vdW-DF2": -1.85, "optB88-vdW": -1.8, "RPBE": 0.49}, {"member": "bare Pt(111)", "note": "SiMe₂(NMe₂)₂ → SiC₆H₁₇N₂* + ½ H₂ (scission of one of its C–H bonds), up to 1.2 per nm². Its own record lists a doubt.", "r²SCAN+rVV10": -2.24, "rev-vdW-DF2": -1.73, "optB88-vdW": -1.76, "RPBE": 0.84}, {"member": "bare Ru(0001)", "note": "SiMe₂(NMe₂)₂ → SiC₆H₁₇N₂* + ½ H₂ (scission of one of its C–H bonds), up to 1.9 per nm².", "r²SCAN+rVV10": -2.2, "rev-vdW-DF2": -1.79, "optB88-vdW": -1.77, "RPBE": 0.79}, {"member": "bare TiN(100)", "note": "SiMe₂(NMe₂)₂ → SiC₄H₁₂N* + C₂H₆N*, up to 1.1 per nm².", "r²SCAN+rVV10": -1.53, "rev-vdW-DF2": -1.19, "optB88-vdW": -1.41, "RPBE": 1.01}, {"member": "bare W(110)", "note": "SiMe₂(NMe₂)₂ → SiC₄H₁₂N* + C₂H₆N*, up to 1.3 per nm².", "r²SCAN+rVV10": -3.34, "rev-vdW-DF2": -3.0, "optB88-vdW": -2.93, "RPBE": -0.8}, {"member": "bare cubic TaN(100), distorted", "note": "SiMe₂(NMe₂)₂ → SiC₄H₁₂N* + C₂H₆N*, up to 1.3 per nm². Its own record lists a doubt. Our TaN(100) has only three planes, which may be too few. ", "r²SCAN+rVV10": -2.71, "rev-vdW-DF2": -2.25, "optB88-vdW": -2.48, "RPBE": -0.14}, {"member": "hydroxylated monoclinic ZrO₂(-111), with 4.5 bridging OH per nm²", "note": "SiMe₂(NMe₂)₂ + H* → SiC₄H₁₂N* + C₂H₇N, up to 2.3 per nm².", "r²SCAN+rVV10": -1.61, "rev-vdW-DF2": -1.39, "optB88-vdW": -1.58, "HSE06-D3(BJ)": -1.72, "ωB97M-V": -1.71}, {"member": "methylated amorphous SiO₂ (a model of SiOCH), with 2.8 Si–CH₃ and 1.4 OH per nm²", "note": "SiMe₂(NMe₂)₂ + H* → SiC₄H₁₂N* + C₂H₇N, up to 0.7 per nm². Its own record lists a doubt.", "r²SCAN+rVV10": -1.12, "rev-vdW-DF2": -1.04, "optB88-vdW": -1.25, "HSE06-D3(BJ)": -1.21, "ωB97M-V": -1.17}, {"member": "wurtzite CoO(0001) with 5.7 bridging OH per nm² (a model of cobalt's native oxide)", "note": "SiMe₂(NMe₂)₂ + H* → SiC₄H₁₂N* + C₂H₇N, up to 2.8 per nm². Its own record lists a doubt. On the cobalt oxide, rev-vdW-DF2 and optB88-vdW nearly close the slab's gap (to 0.1 and 0.2 eV, against 0.9 in r²SCAN+rVV10 and 2.6 in HSE06-D3(BJ)), so their values there deserve less trust. For two layers' loss by heat they put the products 0.4 to 1.1 eV (18 to 36%) below r²SCAN+rVV10's, where HSE06-D3(BJ) put them 0.3 eV above.", "r²SCAN+rVV10": -1.21, "rev-vdW-DF2": -1.02, "optB88-vdW": -1.2, "HSE06-D3(BJ)": -1.22}, {"member": "β-Si₃N₄(0001) with 6.0 OH and 6.0 NH per nm²", "note": "SiMe₂(NMe₂)₂ + H* → SiC₄H₁₂N* + C₂H₇N, up to 2.0 per nm².", "r²SCAN+rVV10": -1.19, "rev-vdW-DF2": -1.08, "optB88-vdW": -1.27, "HSE06-D3(BJ)": -1.25, "ωB97M-V": -1.27}], "agreement": {"margin": 0.03, "rev-vdW-DF2 against r²SCAN+rVV10": {"on_each_member's_sign": {"agree": 21, "disagree": 0, "too_close_to_tell": 1}, "on_each_pair's_order": {"agree": 199, "disagree": 17, "too_close_to_tell": 15}, "mean_difference": 0.227, "mean_absolute_difference_as_percent_of_the_mean_size": 13.6, "mean_absolute_difference_in_changes_between_members_as_percent_of_their_mean_size": 26.4}, "optB88-vdW against r²SCAN+rVV10": {"on_each_member's_sign": {"agree": 22, "disagree": 0}, "on_each_pair's_order": {"agree": 190, "disagree": 20, "too_close_to_tell": 21}, "mean_difference": 0.0868, "mean_absolute_difference_as_percent_of_the_mean_size": 10.6, "mean_absolute_difference_in_changes_between_members_as_percent_of_their_mean_size": 36.6}, "HSE06-D3(BJ) against r²SCAN+rVV10": {"on_each_member's_sign": {"agree": 11, "disagree": 0}, "on_each_pair's_order": {"agree": 46, "disagree": 3, "too_close_to_tell": 6}, "mean_difference": -0.0718, "mean_absolute_difference_as_percent_of_the_mean_size": 6.2, "mean_absolute_difference_in_changes_between_members_as_percent_of_their_mean_size": 35.9}, "ωB97M-V against r²SCAN+rVV10": {"on_each_member's_sign": {"agree": 8, "disagree": 0}, "on_each_pair's_order": {"agree": 26, "disagree": 0, "too_close_to_tell": 2}, "mean_difference": -0.0112, "mean_absolute_difference_as_percent_of_the_mean_size": 3.4, "mean_absolute_difference_in_changes_between_members_as_percent_of_their_mean_size": 29.4}, "RPBE against r²SCAN+rVV10": {"on_each_member's_sign": {"agree": 5, "disagree": 6}, "on_each_pair's_order": {"agree": 39, "disagree": 16}, "mean_difference": 2.33, "mean_absolute_difference_as_percent_of_the_mean_size": 120.0, "mean_absolute_difference_in_changes_between_members_as_percent_of_their_mean_size": 81.6}}}, {"quantity": "the mean energy of adding a molecule, up to the full layer, in eV", "methods_and_checks": [{"for": ["Cu₂O(100) with 5.6 bridging OH per nm² (a model of copper's native oxide)", "amorphous Al₂O₃ with 7.2 OH per nm²", "amorphous HfO₂ with 6.7 OH per nm²", "amorphous MoO₃ with 4.1 OH per nm² (a model of molybdenum's native oxide)", "amorphous SiO₂ with 4.1 OH per nm²", "amorphous TiO₂ with 4.1 OH per nm²", "amorphous WO₃ with 4.1 OH per nm² (a model of tungsten's native oxide)", "hydroxylated monoclinic ZrO₂(-111), with 4.5 bridging OH per nm²", "methylated amorphous SiO₂ (a model of SiOCH), with 2.8 Si–CH₃ and 1.4 OH per nm²", "wurtzite CoO(0001) with 5.7 bridging OH per nm² (a model of cobalt's native oxide)", "β-Si₃N₄(0001) with 6.0 OH and 6.0 NH per nm²"], "about": "Plane-wave PAW DFT on slabs in the DFT code, with no zero-point terms. Learned potentials proposed the packings, r²SCAN+rVV10 relaxed them, and any other method is a single point on those. Each energy is that of its own equation, and the full layer is by our own criterion. A lower packing may exist. This method's transition states missed our check against measurements: r²SCAN+rVV10 put 18 of 19, mostly of small molecules on silicon and metals, lower against the gas than experiments do, and was off by 0.38 eV on average (76% of their mean size, or 3.7 decades in a rate at 250 °C), and rev-vdW-DF2 by 0.30 eV (59%). A second check judged r²SCAN+rVV10's mean errors by pass marks that we fixed beforehand. Its measurements are mostly of small molecules, and its desorptions mostly of weakly bound ones, near 200 K. The 55 free-energy barriers to desorption from metals were 22% off, mostly too high, which passes, but is no better than guessing one value for all (rev-vdW-DF2 was 30% off, mostly too low, and misses). Without Au and Ag r²SCAN+rVV10's error is 32%, which would miss. The 31 on bare oxides and graphite were 18% off, which passes (rev-vdW-DF2 was 29% off, and misses). The 20 prefactors of desorption were 1.5 decades off, mostly too high, which only just passes, but is no better than guessing one value for all. The 16 free-energy barriers to a first reaction on metals were 26% off, mostly too low, which misses (rev-vdW-DF2 was 26% off, mostly too low, and misses). The 14 free-energy barriers to a layer's decomposition on metals were 51% off, mostly too high, which misses, and is no better than guessing one value for all (rev-vdW-DF2 was 50% off, and misses). The worst was four times too high, in a perfect layer that left its fragments no free site, and 3 more layers gave no value. The 10 chances that a precursor reacts at a collision were 4.2 decades off, too high in 8, which misses, and is no better than guessing one value for all (rev-vdW-DF2 was 4.0 decades off, too high in 8, and misses). About half of those references are our estimates from the dose that saturates a face, whereas the calculation is for its best site. The 12 chances that H₂ or CH₄ reacts at a collision with a metal were 1.6 decades off, too high in 12, which passes (rev-vdW-DF2 was 1.0 decades off, too high in 10, and passes). The 43 full layers' densities were 27% off, which misses. On metals the outcome was right for 42 of 43 molecules that react on heating, and 18 of 27 that leave whole, which misses. Another 5 of its slowest cases hadn't ended. No rate was checked for a precursor of Mo, Ru or Hf, on a native oxide, or for any precursor on a layer. These are calculated steps on ideal slabs, and no forecast of whether or where a film grows, even where the methods agree. A rule that we built on such steps called 22 of 50 published cases of selective deposition rightly (44%), where always saying “no selectivity” gets 25."}, {"for": ["TiN(111), with a full layer of O in the places of the next N, and H on one O in three", "a disordered RuO₂ layer on Ru(0001), with 3.8 OH per nm² (a model of ruthenium's native oxide)", "bare C54-TiSi₂(001)", "bare Cu(111)", "bare Mo(110)", "bare Pt(111)", "bare Ru(0001)", "bare TiN(100)", "bare W(110)", "bare cubic TaN(100), distorted"], "about": "Plane-wave PAW DFT on slabs in the DFT code, with no zero-point terms. Learned potentials proposed the packings, r²SCAN+rVV10 relaxed them, and any other method is a single point on those. Each energy is that of its own equation, and the full layer is by our own criterion. A lower packing may exist. This method's transition states missed our check against measurements: r²SCAN+rVV10 put 18 of 19, mostly of small molecules on silicon and metals, lower against the gas than experiments do, and was off by 0.38 eV on average (76% of their mean size, or 3.7 decades in a rate at 250 °C), and rev-vdW-DF2 by 0.30 eV (59%). A second check judged r²SCAN+rVV10's mean errors by pass marks that we fixed beforehand. Its measurements are mostly of small molecules, and its desorptions mostly of weakly bound ones, near 200 K. The 55 free-energy barriers to desorption from metals were 22% off, mostly too high, which passes, but is no better than guessing one value for all (rev-vdW-DF2 was 30% off, mostly too low, and misses). Without Au and Ag r²SCAN+rVV10's error is 32%, which would miss. The 31 on bare oxides and graphite were 18% off, which passes (rev-vdW-DF2 was 29% off, and misses). The 20 prefactors of desorption were 1.5 decades off, mostly too high, which only just passes, but is no better than guessing one value for all. The 16 free-energy barriers to a first reaction on metals were 26% off, mostly too low, which misses (rev-vdW-DF2 was 26% off, mostly too low, and misses). The 14 free-energy barriers to a layer's decomposition on metals were 51% off, mostly too high, which misses, and is no better than guessing one value for all (rev-vdW-DF2 was 50% off, and misses). The worst was four times too high, in a perfect layer that left its fragments no free site, and 3 more layers gave no value. The 10 chances that a precursor reacts at a collision were 4.2 decades off, too high in 8, which misses, and is no better than guessing one value for all (rev-vdW-DF2 was 4.0 decades off, too high in 8, and misses). About half of those references are our estimates from the dose that saturates a face, whereas the calculation is for its best site. The 12 chances that H₂ or CH₄ reacts at a collision with a metal were 1.6 decades off, too high in 12, which passes (rev-vdW-DF2 was 1.0 decades off, too high in 10, and passes). The 43 full layers' densities were 27% off, which misses. On metals the outcome was right for 42 of 43 molecules that react on heating, and 18 of 27 that leave whole, which misses. Another 5 of its slowest cases hadn't ended. No rate was checked for a precursor of Mo, Ru or Hf, on a native oxide, or for any precursor on a layer. The agreement is also counted without RPBE, for lack of a dispersion term. These are calculated steps on ideal slabs, and no forecast of whether or where a film grows, even where the methods agree. A rule that we built on such steps called 22 of 50 published cases of selective deposition rightly (44%), where always saying “no selectivity” gets 25."}, {"for": ["bare Co(0001)"], "about": "Plane-wave PAW DFT on slabs in the DFT code, with no zero-point terms. Learned potentials proposed the packings, r²SCAN+rVV10 relaxed them, and any other method is a single point on those. Each energy is that of its own equation, and the full layer is by our own criterion. A lower packing may exist. This method's transition states missed our check against measurements: r²SCAN+rVV10 put 18 of 19, mostly of small molecules on silicon and metals, lower against the gas than experiments do, and was off by 0.38 eV on average (76% of their mean size, or 3.7 decades in a rate at 250 °C), and rev-vdW-DF2 by 0.30 eV (59%). A second check judged r²SCAN+rVV10's mean errors by pass marks that we fixed beforehand. Its measurements are mostly of small molecules, and its desorptions mostly of weakly bound ones, near 200 K. The 55 free-energy barriers to desorption from metals were 22% off, mostly too high, which passes, but is no better than guessing one value for all (rev-vdW-DF2 was 30% off, mostly too low, and misses). Without Au and Ag r²SCAN+rVV10's error is 32%, which would miss. The 31 on bare oxides and graphite were 18% off, which passes (rev-vdW-DF2 was 29% off, and misses). The 20 prefactors of desorption were 1.5 decades off, mostly too high, which only just passes, but is no better than guessing one value for all. The 16 free-energy barriers to a first reaction on metals were 26% off, mostly too low, which misses (rev-vdW-DF2 was 26% off, mostly too low, and misses). The 14 free-energy barriers to a layer's decomposition on metals were 51% off, mostly too high, which misses, and is no better than guessing one value for all (rev-vdW-DF2 was 50% off, and misses). The worst was four times too high, in a perfect layer that left its fragments no free site, and 3 more layers gave no value. The 10 chances that a precursor reacts at a collision were 4.2 decades off, too high in 8, which misses, and is no better than guessing one value for all (rev-vdW-DF2 was 4.0 decades off, too high in 8, and misses). About half of those references are our estimates from the dose that saturates a face, whereas the calculation is for its best site. The 12 chances that H₂ or CH₄ reacts at a collision with a metal were 1.6 decades off, too high in 12, which passes (rev-vdW-DF2 was 1.0 decades off, too high in 10, and passes). The 43 full layers' densities were 27% off, which misses. On metals the outcome was right for 42 of 43 molecules that react on heating, and 18 of 27 that leave whole, which misses. Another 5 of its slowest cases hadn't ended. No rate was checked for a precursor of Mo, Ru or Hf, on a native oxide, or for any precursor on a layer. These are calculated steps on ideal slabs, and no forecast of whether or where a film grows, even where the methods agree. A rule that we built on such steps called 22 of 50 published cases of selective deposition rightly (44%), where always saying “no selectivity” gets 25."}], "members": [{"member": "Cu₂O(100) with 5.6 bridging OH per nm² (a model of copper's native oxide)", "note": "SiMe₂(NMe₂)₂ + H* → SiC₄H₁₂N* + C₂H₇N, up to 1.4 per nm².", "r²SCAN+rVV10": -1.29, "rev-vdW-DF2": -1.11, "optB88-vdW": -1.3, "HSE06-D3(BJ)": -1.43}, {"member": "TiN(111), with a full layer of O in the places of the next N, and H on one O in three", "note": "SiMe₂(NMe₂)₂ + H* → SiC₄H₁₂N* + C₂H₇N, up to 1.8 per nm². Its own record lists a doubt. Our oxidised TiN ends in a closed, ordered layer, in which each O is bonded to three Ti, with no terminal OH or open Ti. In r²SCAN+rVV10 at 250 °C, eight inhibitors reacted 3 to 26 decades more slowly on it than on our amorphous TiO₂, so a real, disordered oxide on TiN may be far more reactive.", "r²SCAN+rVV10": -1.24, "rev-vdW-DF2": -1.14, "optB88-vdW": -1.35, "RPBE": -0.02}, {"member": "a disordered RuO₂ layer on Ru(0001), with 3.8 OH per nm² (a model of ruthenium's native oxide)", "note": "SiMe₂(NMe₂)₂ + H* → SiC₄H₁₂N* + C₂H₇N, up to 1.9 per nm². Its own record lists a doubt.", "r²SCAN+rVV10": -1.26, "rev-vdW-DF2": -1.04, "optB88-vdW": -1.25, "RPBE": 0.05}, {"member": "amorphous Al₂O₃ with 7.2 OH per nm²", "note": "SiMe₂(NMe₂)₂ + H* → SiC₄H₁₂N* + C₂H₇N, up to 1.8 per nm².", "r²SCAN+rVV10": -1.32, "rev-vdW-DF2": -1.2, "optB88-vdW": -1.42, "HSE06-D3(BJ)": -1.39, "ωB97M-V": -1.36}, {"member": "amorphous HfO₂ with 6.7 OH per nm²", "note": "SiMe₂(NMe₂)₂ + H* → SiC₄H₁₂N* + C₂H₇N, up to 1.7 per nm².", "r²SCAN+rVV10": -1.33, "rev-vdW-DF2": -1.2, "optB88-vdW": -1.39, "HSE06-D3(BJ)": -1.44, "ωB97M-V": -1.33}, {"member": "amorphous MoO₃ with 4.1 OH per nm² (a model of molybdenum's native oxide)", "note": "SiMe₂(NMe₂)₂ + H* → SiC₄H₁₂N* + C₂H₇N, up to 2.0 per nm². Its own record lists a doubt.", "r²SCAN+rVV10": -1.16, "rev-vdW-DF2": -1.1, "optB88-vdW": -1.3, "HSE06-D3(BJ)": -1.17}, {"member": "amorphous SiO₂ with 4.1 OH per nm²", "note": "SiMe₂(NMe₂)₂ + H* → SiC₄H₁₂N* + C₂H₇N, up to 2.1 per nm².", "r²SCAN+rVV10": -1.17, "rev-vdW-DF2": -1.05, "optB88-vdW": -1.29, "HSE06-D3(BJ)": -1.22, "ωB97M-V": -1.21}, {"member": "amorphous TiO₂ with 4.1 OH per nm²", "note": "SiMe₂(NMe₂)₂ + H* → SiC₄H₁₂N* + C₂H₇N, up to 2.0 per nm².", "r²SCAN+rVV10": -1.31, "rev-vdW-DF2": -1.17, "optB88-vdW": -1.41, "HSE06-D3(BJ)": -1.45, "ωB97M-V": -1.36}, {"member": "amorphous WO₃ with 4.1 OH per nm² (a model of tungsten's native oxide)", "note": "SiMe₂(NMe₂)₂ + 2 H* → SiC₄H₁₃N* + C₂H₇N, up to 2.0 per nm². Its own record lists a doubt.", "r²SCAN+rVV10": -1.34, "rev-vdW-DF2": -1.18, "optB88-vdW": -1.45, "HSE06-D3(BJ)": -1.34, "ωB97M-V": -1.43}, {"member": "bare C54-TiSi₂(001)", "note": "SiMe₂(NMe₂)₂ → SiC₄H₁₂N* + C₂H₆N*, up to 1.3 per nm².", "r²SCAN+rVV10": -2.09, "rev-vdW-DF2": -2.08, "optB88-vdW": -2.2, "RPBE": -0.1}, {"member": "bare Co(0001)", "note": "SiMe₂(NMe₂)₂ → SiC₆H₁₇N₂* + ½ H₂ (scission of one of its C–H bonds), up to 0.7 per nm². Its own record lists a doubt.", "r²SCAN+rVV10": -1.2, "rev-vdW-DF2": -0.86, "optB88-vdW": -0.88, "RPBE": 1.48}, {"member": "bare Cu(111)", "note": "SiMe₂(NMe₂)₂ → SiC₆H₁₇N₂* + ½ H₂ (scission of one of its C–H bonds), up to 2.0 per nm². Its own record lists a doubt.", "r²SCAN+rVV10": -0.14, "rev-vdW-DF2": 0.18, "optB88-vdW": 0.0, "RPBE": 2.24}, {"member": "bare Mo(110)", "note": "SiMe₂(NMe₂)₂ → SiC₆H₁₇N₂* + ½ H₂ (scission of one of its C–H bonds), up to 2.0 per nm². Its own record lists a doubt.", "r²SCAN+rVV10": -1.44, "rev-vdW-DF2": -1.24, "optB88-vdW": -1.29, "RPBE": 1.23}, {"member": "bare Pt(111)", "note": "SiMe₂(NMe₂)₂ → SiC₆H₁₇N₂* + ½ H₂ (scission of one of its C–H bonds), up to 1.2 per nm². Its own record lists a doubt.", "r²SCAN+rVV10": -1.84, "rev-vdW-DF2": -1.35, "optB88-vdW": -1.41, "RPBE": 1.33}, {"member": "bare Ru(0001)", "note": "SiMe₂(NMe₂)₂ → SiC₆H₁₇N₂* + ½ H₂ (scission of one of its C–H bonds), up to 1.9 per nm².", "r²SCAN+rVV10": -1.46, "rev-vdW-DF2": -1.12, "optB88-vdW": -1.17, "RPBE": 1.39}, {"member": "bare TiN(100)", "note": "SiMe₂(NMe₂)₂ → SiC₄H₁₂N* + C₂H₆N*, up to 1.1 per nm².", "r²SCAN+rVV10": -1.56, "rev-vdW-DF2": -1.23, "optB88-vdW": -1.48, "RPBE": 1.01}, {"member": "bare W(110)", "note": "SiMe₂(NMe₂)₂ → SiC₄H₁₂N* + C₂H₆N*, up to 1.3 per nm².", "r²SCAN+rVV10": -3.12, "rev-vdW-DF2": -2.78, "optB88-vdW": -2.75, "RPBE": -0.36}, {"member": "bare cubic TaN(100), distorted", "note": "SiMe₂(NMe₂)₂ → SiC₄H₁₂N* + C₂H₆N*, up to 1.3 per nm². Its own record lists a doubt. Our TaN(100) has only three planes, which may be too few. ", "r²SCAN+rVV10": -2.61, "rev-vdW-DF2": -2.13, "optB88-vdW": -2.4, "RPBE": 0.23}, {"member": "hydroxylated monoclinic ZrO₂(-111), with 4.5 bridging OH per nm²", "note": "SiMe₂(NMe₂)₂ + H* → SiC₄H₁₂N* + C₂H₇N, up to 2.3 per nm².", "r²SCAN+rVV10": -1.71, "rev-vdW-DF2": -1.5, "optB88-vdW": -1.73, "HSE06-D3(BJ)": -1.92, "ωB97M-V": -1.84}, {"member": "methylated amorphous SiO₂ (a model of SiOCH), with 2.8 Si–CH₃ and 1.4 OH per nm²", "note": "SiMe₂(NMe₂)₂ + H* → SiC₄H₁₂N* + C₂H₇N, up to 0.7 per nm². Its own record lists a doubt.", "r²SCAN+rVV10": -1.12, "rev-vdW-DF2": -1.04, "optB88-vdW": -1.25, "HSE06-D3(BJ)": -1.21, "ωB97M-V": -1.17}, {"member": "wurtzite CoO(0001) with 5.7 bridging OH per nm² (a model of cobalt's native oxide)", "note": "SiMe₂(NMe₂)₂ + H* → SiC₄H₁₂N* + C₂H₇N, up to 2.8 per nm². Its own record lists a doubt. On the cobalt oxide, rev-vdW-DF2 and optB88-vdW nearly close the slab's gap (to 0.1 and 0.2 eV, against 0.9 in r²SCAN+rVV10 and 2.6 in HSE06-D3(BJ)), so their values there deserve less trust. For two layers' loss by heat they put the products 0.4 to 1.1 eV (18 to 36%) below r²SCAN+rVV10's, where HSE06-D3(BJ) put them 0.3 eV above.", "r²SCAN+rVV10": -1.17, "rev-vdW-DF2": -0.91, "optB88-vdW": -1.15, "HSE06-D3(BJ)": -1.19}, {"member": "β-Si₃N₄(0001) with 6.0 OH and 6.0 NH per nm²", "note": "SiMe₂(NMe₂)₂ + H* → SiC₄H₁₂N* + C₂H₇N, up to 2.0 per nm².", "r²SCAN+rVV10": -1.16, "rev-vdW-DF2": -1.04, "optB88-vdW": -1.28, "HSE06-D3(BJ)": -1.22, "ωB97M-V": -1.26}], "agreement": {"margin": 0.03, "rev-vdW-DF2 against r²SCAN+rVV10": {"on_each_member's_sign": {"agree": 21, "disagree": 1}, "on_each_pair's_order": {"agree": 188, "disagree": 10, "too_close_to_tell": 33}, "mean_difference": 0.216, "mean_absolute_difference_as_percent_of_the_mean_size": 14.8, "mean_absolute_difference_in_changes_between_members_as_percent_of_their_mean_size": 26.1}, "optB88-vdW against r²SCAN+rVV10": {"on_each_member's_sign": {"agree": 21, "disagree": 0, "too_close_to_tell": 1}, "on_each_pair's_order": {"agree": 171, "disagree": 26, "too_close_to_tell": 34}, "mean_difference": 0.0405, "mean_absolute_difference_as_percent_of_the_mean_size": 9.8, "mean_absolute_difference_in_changes_between_members_as_percent_of_their_mean_size": 35.1}, "HSE06-D3(BJ) against r²SCAN+rVV10": {"on_each_member's_sign": {"agree": 11, "disagree": 0}, "on_each_pair's_order": {"agree": 35, "disagree": 2, "too_close_to_tell": 18}, "mean_difference": -0.0818, "mean_absolute_difference_as_percent_of_the_mean_size": 6.4, "mean_absolute_difference_in_changes_between_members_as_percent_of_their_mean_size": 45.0}, "ωB97M-V against r²SCAN+rVV10": {"on_each_member's_sign": {"agree": 8, "disagree": 0}, "on_each_pair's_order": {"agree": 21, "disagree": 0, "too_close_to_tell": 7}, "mean_difference": -0.0625, "mean_absolute_difference_as_percent_of_the_mean_size": 4.8, "mean_absolute_difference_in_changes_between_members_as_percent_of_their_mean_size": 24.6}, "RPBE against r²SCAN+rVV10": {"on_each_member's_sign": {"agree": 2, "disagree": 8, "too_close_to_tell": 1}, "on_each_pair's_order": {"agree": 40, "disagree": 13, "too_close_to_tell": 2}, "mean_difference": 2.4, "mean_absolute_difference_as_percent_of_the_mean_size": 147.2, "mean_absolute_difference_in_changes_between_members_as_percent_of_their_mean_size": 79.3}}}]}